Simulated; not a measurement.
{"formula": "Ni2RhAl3", "space_group": "P4/mmm", "property": "plasma frequency and Fermi velocity", "method": {"name": "r²SCAN", "program": "The DFT code and BoltzTraP2 26.3.1", "known_error": "In our tests on 28 metals, its plasma frequencies missed the measured ones by 13% in the median and were mostly too high, most of all in the magnets Fe and FeSn, at 1.7 and 2.6 times the measured."}, "notes": ["BoltzTraP2 interpolated the bands from 624 irreducible k-points. The sums over the Fermi surface are at 300 K, without spin–orbit coupling. The plasma frequency is Drude's, unscreened. All electrons are taken to have one mean free path λ, which isn't calculated. Correlations that make electrons heavier are left out."], "values": {"plasma_frequency_eV": 5.67, "rms_fermi_velocity_1e5_m_per_s": 6.37, "resistivity_times_mean_free_path_1e-16_ohm_m2": 10.3, "lowest_plasma_frequency_eV": 5.63, "highest_plasma_frequency_eV": 5.69, "resistivity_times_mean_free_path_along_best_axis_1e-16_ohm_m2": 9.91, "resistivity_times_mean_free_path_along_worst_axis_1e-16_ohm_m2": 10.5}, "structure": {"cell": {"a": 2.905, "c": 8.724}, "sites": [["Ni", "2g", 0, 0, 0.3377], ["Rh", "1a", 0, 0, 0], ["Al", "1d", 0.5, 0.5, 0.5], ["Al", "2h", 0.5, 0.5, 0.1768]], "relaxed_in": "r²SCAN", "starting_structure": "a calculated one from the Alexandria database"}, "ground_state": {"method": "r²SCAN", "program": "dft", "energy_above_hull_meV_per_atom": 16, "magnetic_order": "none"}, "notes_on_the_results": {"notes": ["The plasma frequency is 5.69 eV in the ab plane and 5.63 along c, with a root mean square of 5.67. On their own k-mesh, these sums have 0.37 states per eV and atom at the Fermi level.", "The resistivity times λ is 10.5 × 10⁻¹⁶ Ω m² in the ab plane and 9.91 along c, with a harmonic mean of 10.3."]}, "run_times": {"this_property": ["r²SCAN single point with band energies, 4 runs (6 atoms, 588 k-points): from 9 s (bands at 105 k-points) to 17 s (bands at 320 k-points) on 4 vCPUs (AMD EPYC), summing to 52 s.", "r²SCAN single point with band energies (6 atoms, 588 k-points, bands at 624 k-points): 6 s on 16 vCPUs (AMD EPYC).", "BoltzTraP2, band interpolation and Boltzmann transport, 3 runs (6 atoms, 5 bands): from 7 s (270 irreducible k-points) to 11 s (624 irreducible k-points) on 4 vCPUs (AMD EPYC), summing to 26 s.", "Together these used 6.8 vCPU-minutes."]}}